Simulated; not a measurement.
{"formula": "K3La2AcSe6", "space_group": "C2/m", "property": "electric field gradients and quadrupole couplings", "method": {"name": "r²SCAN+rVV10", "program": "dft", "known_error": "In our tests on 74 crystals, 83 quadrupole couplings of various elements lay typically 10% from the measured ones, and within 25% four times in five, though small ones can be far off."}, "notes": ["The gradients are for atoms at rest. Vzz is the tensor's principal value of largest size. A coupling is the size of eQVzz/h, for the isotope's tabulated quadrupole moment Q (Stone, IAEA, INDC(NDS)-0833, 2021). A site's number counts its element's sites in the structure's order.", "We haven't compared a gradient at Ac with measurement, so the known error doesn't cover it.", "The values leave out spin–orbit coupling.", "The remaining notes are on the crystal's structure and ground state.", "The gap in r²SCAN+rVV10 is typically 20 to 30% too narrow, by our tests.", "With spin–orbit coupling a gap in r²SCAN+rVV10 is usually too narrow, so it needn't be nearer the real one than the gap without."], "caution": "Some of these results are doubtful; see the notes after them.", "structure": {"cell": {"a": 7.728, "b": 13.386, "c": 7.975, "beta": 108.86}, "sites": [["K", "2a", 0, 0, 0], ["K", "4g", 0, 0.3341, 0], ["La", "4h", 0, 0.1668, 0.5], ["Ac", "2d", 0, 0.5, 0.5], ["Se", "4i", 0.232, 0, 0.718], ["Se", "8j", 0.243, 0.3297, 0.7179]], "relaxed_in": "r²SCAN+rVV10", "starting_structure": "a calculated one from the Alexandria database"}, "values": {"sites": {"K1": {"Vzz_1e21_V_per_m2": -0.87, "asymmetry": 0.0, "isotope": "39K", "quadrupole_coupling_size_MHz": 1.27, "highest_NQR_line_MHz": 0.637}, "K2": {"Vzz_1e21_V_per_m2": -0.79, "asymmetry": 0.12, "isotope": "39K", "quadrupole_coupling_size_MHz": 1.15, "highest_NQR_line_MHz": 0.575}, "La": {"Vzz_1e21_V_per_m2": 3.55, "asymmetry": 0.02, "Vzz_axis": "at 57° to its shortest bond (to Se)", "isotope": "139La", "quadrupole_coupling_size_MHz": 17.7, "highest_NQR_line_MHz": 3.79}, "Ac": {"Vzz_1e21_V_per_m2": 11.4, "asymmetry": 0.02}, "Se1": {"Vzz_1e21_V_per_m2": -0.86, "asymmetry": 0.83}, "Se2": {"Vzz_1e21_V_per_m2": -0.81, "asymmetry": 0.71}}}, "ground_state": {"method": "r²SCAN+rVV10", "program": "dft", "energy_above_hull_meV_per_atom": 2, "magnetic_order": "none"}, "notes_on_the_results": {"notes": ["Where the asymmetry is near 1, Vzz's sign and axis say little."]}, "run_times": {"this_property": ["r²SCAN+rVV10 single point with electric field gradients (12 atoms, 96 k-points): 19 s on 16 vCPUs (Intel Xeon)."]}}